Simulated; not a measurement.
{"formula": "Sc5TiAl3", "space_group": "P6_3/mcm", "property": "altermagnetism and spin splitting", "method": {"name": "r²SCAN", "program": "dft", "known_error": "Its classing of a given order agreed with a second analysis for all 137 antiferromagnets in our tests, so it is as sure as the calculated order and structure."}, "notes": ["The remaining notes are on the crystal's structure and ground state.", "r²SCAN can give a metal moments that are too large, or that the real one lacks, and can choose the wrong order."], "values": {"is_altermagnet": false, "largest_spin_moment_within_a_sphere_μB": 1.37, "best_other_order_less_best_altermagnet_meV_per_magnetic_atom": -14}, "structure": {"cell": {"a": 8.398, "c": 6.074}, "sites": [["Sc", "4d", "1/3", "2/3", 0], ["Sc", "6g", 0.3174, 0, 0.25], ["Ti", "2b", 0, 0, 0], ["Al", "6g", 0.6576, 0, 0.25]], "relaxed_in": "r²SCAN", "starting_structure": "a calculated one from the Alexandria database"}, "ground_state": {"method": "r²SCAN", "program": "dft", "energy_above_hull_meV_per_atom": 18, "magnetic_order": "antiferromagnetic"}, "notes_on_the_results": {"notes": ["In the calculated order, spins are opposed in all of the Ti–Ti pairs at 3.04 Å. The real crystal's pattern can be another.", "It isn't an altermagnet, since a translation takes one spin's atoms to the other's, which makes the two spins' bands the same at every k-point. Of the orders that were searched, the best altermagnet lies 14 meV per Ti higher. That compares the best order of each sort on the structure and k-points of the search's rougher runs, and so leaves out what each gains by relaxing. The two oppose about the same shares of the near pairs of spins, so a list of orders by those shares may show them as one."]}}